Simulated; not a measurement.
{"formula": "Co9Ge4B2", "space_group": "I-42m", "property": "relaxed structure and formation energy", "method": {"name": "r²SCAN", "program": "dft", "known_error": "On magnetic metals in our tests, it missed measured formation enthalpies by 0.08 eV per atom and volumes by 2% on average. Its competing phases and elements may have used one too. Put on one zero, their energies agreed within 0.13 meV per atom in nine of ten, but about one magnetic run in fifty ended in another state."}, "notes": ["A learned potential took the relaxation's first steps, and DFT finished it. No distortion of lower symmetry was looked for, except any that an order of spins or orbitals brings, so the crystal may be unstable against one.", "The hull is built from a list of measured and predicted phases of these elements, in the same method. Most of those were relaxed by a learned potential and then loosely by DFT, which in a few left the potential's cell as it was.", "In our tests the cohesive energies of 22 transition metals missed by 0.4 eV per atom on average, and a compound carries its elements' errors in proportion.", "The states at the Fermi level are averaged over about 0.1 eV.", "A label such as Co1 counts that element's sites, in the structure's order.", "Our list of phases has no other structure of this formula, so none was compared.", "r²SCAN puts the magnetic metals Cr, Fe and Co too low in energy beside many of their compounds, so one that has been made can seem unstable, most of all where that element is among its competing phases. In our tests, the formation energies of CoSb, Co₂P, Zr₂Co, HfCo₂, FeGe, FeSi and Cr₃Si lay about 0.1 to 0.2 eV per atom above measured ones, but those of Pt's alloys with Cr or Fe (CrPt₃, FePt, FePt₃ and Fe₃Pt) lay about as far below.", "r²SCAN can give a metal moments that are too large, or that the real one lacks, and can choose the wrong order."], "structure": {"cell": {"a": 8.666, "c": 4.269}, "sites": [["Co", "2a", 0, 0, 0], ["Co", "16j", 0.0756, 0.3006, 0.2422], ["Ge", "8i", 0.1539, 0.1539, 0.7013], ["B", "4c", 0, 0.5, 0]], "relaxed_in": "r²SCAN", "before_relaxation": {"source": "a calculated one, made by putting other elements into a structure from the Materials Project or the Crystallography Open Database and relaxing it with the learned potential PET-OMat", "space_group": "I-42m", "cell": {"a": 8.736, "c": 4.289}, "sites": [["Co", "2a", 0, 0, 0], ["Co", "16j", 0.0761, 0.3035, 0.2467], ["Ge", "8i", 0.154, 0.154, 0.7099], ["B", "4c", 0, 0.5, 0]]}}, "values": {"formation_energy_eV_per_atom": -0.107, "energy_above_hull_meV_per_atom": 25, "cohesive_energy_eV_per_atom": 4.8, "band_gap_eV": 0.0, "states_at_fermi_level_per_eV_per_atom": 0.4, "unenhanced_sommerfeld_coefficient_mJ_per_K2_per_mol_of_atoms": 0.95, "density_g_per_cm3": 8.73, "volume_Å3_per_atom": 10.69, "magnetic_order": "ferromagnetic", "kind_of_order_is_decided_in_this_method": true, "net_moment_μB_per_formula_unit": 6.87, "dimensions_of_bonding": 3, "is_polar": false, "nearest_neighbours_Å": {"Co–B": 2.12, "Co–Ge": 2.28}, "neighbours": {"Co1": "4 Ge at 2.28 Å and 8 Co at 2.88 Å", "Co2": "2 B at 2.12 and 2.15 Å (60° apart), 4 Ge at 2.37 to 2.72 Å and 8 Co at 2.45 to 2.88 Å", "Ge": "9 Co at 2.28 to 2.72 Å", "B": "8 Co (4 at 2.12 and 4 at 2.15 Å) and 2 B at 2.13 Å"}, "shortest_distances_of_other_pairs_Å": {"Ge–Ge": 3.17}, "lowest_mixture_of_other_formulas": [{"formula": "CoGe", "space_group": "Pnma", "share_of_atoms": 0.533, "formation_energy_eV_per_atom": -0.104, "structure_is_by_analogy": true}, {"formula": "CoB", "space_group": "Pnma", "share_of_atoms": 0.267, "formation_energy_eV_per_atom": -0.287, "structure_is_from": "the Materials Project"}, {"formula": "Co", "share_of_atoms": 0.2}], "energy_above_that_mixture_meV_per_atom": 25}, "notes_on_the_results": {"notes": ["The formation energy is relative to ferromagnetic fcc Co (lower in r²SCAN than its usual form), diamond Ge and α-rhombohedral B."]}, "run_times": {"relaxation_and_ground_state": ["The learned potential PET-OMat, first guess at the structure, which DFT may not use (15 atoms): 11 s on 4 vCPUs (Intel Xeon).", "r²SCAN single point, 3 runs (15 atoms): from 9 s (320 k-points, light settings) to 38 s (320 k-points, spin-polarised, light settings) on 4 vCPUs (AMD EPYC), summing to 64 s.", "r²SCAN single point, 7 runs (spin-polarised): from 18 s (15 atoms, 384 k-points, light settings) to 2.3 min (60 atoms, 96 k-points, light settings) on 16 vCPUs (AMD EPYC), summing to 6.0 min.", "r²SCAN relaxation, 2 runs (spin-polarised, 6 steps): 35 s (15 atoms, 320 k-points) and 61 s (30 atoms, 108 k-points) on 16 vCPUs (AMD EPYC).", "r²SCAN single point, 6 runs (spin-polarised, light settings): from 50 s (30 atoms, 160 k-points) to 4.0 min (15 atoms, 320 k-points) on 16 vCPUs (AMD EPYC), summing to 9.5 min.", "r²SCAN single point with band energies (15 atoms, 648 k-points, bands at 145 k-points, spin-polarised): 43 s on 16 vCPUs (AMD EPYC).", "Together these used 4.8 vCPU-hours."]}}